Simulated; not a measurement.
{"formula": "Ca2SnSe3", "space_group": "Immm", "property": "Mössbauer parameters", "of": {"nucleus": "119Sn"}, "method": {"name": "r²SCAN+rVV10", "program": "dft", "known_error": "In our tests its isomer shifts missed 27 measured ones by 0.12 mm/s on average, and its splittings were typically a quarter off, and too large for tin(II)."}, "notes": ["The parameters are for atoms at rest. Velocities are for the γ ray of 23.87 keV. The splitting has the sign of eQVzz, for the excited level's tabulated quadrupole moment Q of −132 mb (Stone, IAEA, INDC(NDS)-0833, 2021).", "The isomer shift is against CaSnO₃ or SnO₂, from the density at the nucleus by a straight line that is fitted to the measured shifts of 27 sites. How well it ranks similar crystals hasn't been tested.", "Spin–orbit coupling is left out, which can move the gradients at and beside Sn. In our tests it moved some heavy elements' by next to nothing, and Bi's in Bi₂Se₃ by over half.", "The remaining notes are on the crystal's structure and ground state.", "The gap in r²SCAN+rVV10 is typically 20 to 30% too narrow, by our tests."], "values": {"sites": {"Sn": {"isomer_shift_mm_per_s": 3.92, "quadrupole_splitting_mm_per_s": 0.45, "Vzz_1e21_V_per_m2": -5.47, "asymmetry": 0.11, "Vzz_axis": "along b (towards a neighbouring Se)"}}}, "structure": {"cell": {"a": 4.2, "b": 5.942, "c": 12.692}, "sites": [["Ca", "4i", 0, 0, 0.3346], ["Sn", "2a", 0, 0, 0], ["Se", "2d", 0.5, 0, 0.5], ["Se", "4j", 0.5, 0, 0.1707]], "relaxed_in": "r²SCAN+rVV10", "starting_structure": "a calculated one from the Alexandria database"}, "ground_state": {"method": "r²SCAN+rVV10", "program": "dft", "energy_above_hull_meV_per_atom": 39, "magnetic_order": "none"}, "notes_on_the_results": {"notes": ["By Löwdin's projections, Sn's valence shell holds 1.91 s and 1.68 p electrons, of which the p orbital along the axis of Vzz holds 0.60 electrons, and the two across it 0.54 each on average. These counts move charge from anions to cations, so they compare only between sites with like neighbours, and to about 0.03 electron. In our tests an imbalance of under 0.2 electron followed the gradient poorly. In a few test crystals an s electron was worth about +3.6 mm/s of shift, and a p electron −0.4."]}, "run_times": {"this_property": ["r²SCAN+rVV10 single point with electric field gradients (6 atoms, 243 k-points): 12 s on 4 vCPUs (AMD EPYC).", "r²SCAN+rVV10 single point (6 atoms, 243 k-points): 14 s on 4 vCPUs (AMD EPYC).", "Together these used 1.7 vCPU-minutes."]}}